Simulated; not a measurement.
{"material": "amorphous Al₆₁P₁₇B₁₄Si₈ oxide", "nominal_atomic_percent": {"Al": 22.51, "B": 5.17, "O": 63.1, "P": 6.27, "Si": 2.95}, "how_its_cells_were_made": "The learned potential PET-MAD-S 1.6 cooled 6 melts of about 100 atoms (starting temperature 3400 to 3900 K) at 94 to 110 K/ps, with its pressure corrected to DFT's, to 45% of their starting temperature, and then to 300 K in a few ps. VASP, in r²SCAN+rVV10 without spin, then relaxed each glass's atoms and volume at 0 K. Springs kept the hot anions from pairing. So fast a quench leaves more disorder than a real glass has, and the composition may really crystallise or unmix.", "cell": "Number 5 of 6. One cell's values scatter about the glass's.", "atoms_in_the_cell": {"Al": 23, "B": 5, "O": 63, "P": 6, "Si": 3}, "structure": {"method": "A learned potential's quench, last relaxed in r²SCAN+rVV10 by our DFT code.", "cubic_cell_side_angstrom": 10.515, "positions_angstrom": {"Al": [[1.0, 1.87, 9.31], [8.46, 2.65, 5.5], [10.31, 1.06, 1.87], [1.24, 2.88, 6.23], [9.92, 5.95, 9.5], [7.92, 8.11, 10.26], [9.5, 6.66, 1.9], [3.95, 7.25, 4.96], [4.68, 9.87, 3.45], [9.88, 4.77, 4.33], [9.32, 10.44, 9.83], [6.1, 2.2, 3.16], [4.05, 1.74, 5.35], [6.78, 8.01, 3.47], [0.01, 0.14, 6.65], [3.8, 3.58, 1.93], [8.34, 0.15, 4.24], [4.79, 4.37, 9.74], [7.63, 1.05, 7.48], [3.55, 9.2, 10.34], [6.69, 4.14, 7.7], [1.04, 9.89, 3.7], [9.32, 8.26, 4.61]], "B": [[0.75, 9.19, 0.67], [2.56, 9.44, 5.43], [8.0, 4.14, 9.98], [1.99, 1.94, 3.56], [9.15, 3.81, 1.78]], "O": [[7.63, 9.11, 4.68], [10.49, 1.07, 0.05], [2.89, 9.83, 4.02], [1.11, 3.46, 9.99], [9.34, 4.98, 2.57], [0.85, 1.21, 3.38], [7.62, 9.82, 0.2], [8.01, 4.29, 4.76], [0.74, 7.97, 4.26], [6.33, 7.08, 1.96], [9.64, 8.64, 6.38], [5.2, 3.62, 2.91], [8.93, 4.58, 9.08], [3.09, 4.93, 9.47], [6.7, 4.0, 9.48], [9.98, 8.98, 0.16], [6.37, 7.35, 10.01], [4.14, 0.14, 0.68], [0.74, 6.84, 2.13], [2.6, 1.28, 9.48], [6.27, 10.46, 7.31], [8.25, 3.9, 0.77], [4.26, 7.86, 0.7], [7.55, 1.79, 4.21], [2.4, 3.98, 6.86], [7.28, 5.54, 6.81], [4.94, 4.4, 7.93], [5.09, 5.48, 0.55], [6.71, 6.47, 4.54], [10.2, 3.33, 5.4], [2.76, 2.33, 2.57], [4.13, 5.83, 5.87], [3.96, 0.63, 6.75], [10.35, 7.07, 8.21], [2.88, 6.88, 3.54], [10.4, 9.75, 8.27], [0.77, 9.84, 1.91], [1.86, 8.95, 10.47], [4.28, 9.49, 8.67], [5.08, 1.32, 8.94], [8.9, 6.7, 0.25], [8.33, 8.46, 8.56], [0.92, 5.83, 10.31], [8.47, 1.06, 8.91], [5.08, 8.31, 4.12], [3.13, 8.41, 6.01], [6.25, 9.66, 2.49], [9.13, 6.31, 5.2], [9.93, 9.97, 4.35], [8.66, 0.28, 2.34], [4.73, 3.24, 5.77], [8.89, 0.88, 6.13], [0.97, 5.45, 4.22], [4.32, 2.92, 0.27], [6.52, 1.53, 1.57], [8.67, 7.7, 2.98], [4.96, 1.01, 4.03], [2.46, 4.61, 1.34], [7.39, 2.74, 6.94], [1.45, 10.15, 5.78], [0.67, 1.71, 7.48], [9.81, 2.74, 2.17], [2.33, 2.15, 4.93]], "P": [[9.69, 8.39, 7.87], [5.5, 6.95, 0.71], [7.68, 5.71, 5.36], [1.38, 6.75, 3.51], [1.93, 4.69, 10.42], [4.87, 0.15, 7.9]], "Si": [[3.99, 1.42, 10.22], [3.94, 4.42, 6.56], [7.21, 0.11, 1.57]]}}, "density": {"method": "The volume that VASP's r²SCAN+rVV10 gave after the learned potential's quench.", "known_error": "It was 4% from the measured density (root mean square) in 45 oxide glasses and dense films.", "g_per_cm3": 2.79}, "thermal_conductivity": {"method": "Calculated by the harmonic theory of Allen and Feldman, in r²SCAN+rVV10 without spin, by our plane-wave PAW DFT code. That relaxed the cell's atoms again at its volume, to 0.003 eV/Å, and found its force constants by perturbation theory, at 500 eV and Γ. They were interpolated to 4×4×4 wavevectors, with the long-ranged forces of the Born charges. A mode's diffusivity sums its couplings to the others by the heat flux, and we gave that sum's delta function a Gaussian's standard deviation of 1.6 meV, which is four spacings of the lower half of the modes. The modes have Bose–Einstein statistics, and the structure is frozen at every temperature. Anharmonicity, the long free paths of sound waves, any electrons' heat and a film's interfaces are left out.", "known_error": "It usually reads low, and it failed its check on films. For about 55 bulk oxide glasses at room temperature, it gave a median 0.8 of the measured value, and 0.65 to 1.1 for eight in ten. About a quarter of those were measured as diffusivities, which we multiplied by our own heat capacities. For 19 oxide and nitride films the median was 0.8 too, but that range was 0.5 to 1.6, and it predicted the changes between one laboratory's films no better than assuming none. In–Zn and In–Ga–Zn oxides read 0.45 to 0.75, and no oxide of Hf or Zr could be checked. Other temperatures are nearly unchecked, and the cold values can be much lower still, as Si₃N₄'s was at 100 K.", "cautions": ["Some of these results are doubtful; see the notes after them."], "at_300_k_w_per_m_k": 0.979, "along_x_y_and_z_at_300_k_w_per_m_k": [1.0, 0.917, 1.02], "by_temperature_w_per_m_k": {"100 K": 0.439, "150 K": 0.641, "200 K": 0.79, "250 K": 0.899, "300 K": 0.979, "400 K": 1.09, "500 K": 1.15, "600 K": 1.19}, "notes_on_the_results": {"cautions": ["In this cell, some interpolated modes away from Γ are imaginary, and are left out."]}}, "dielectric_response": {"method": "Perturbation theory in r²SCAN+rVV10 by our DFT code, on a shifted 2×2×2 mesh, with the ions' part from the harmonic modes at Γ. One soft mode can dominate that part in a cell.", "known_error": "These weren't themselves checked against measurements. In 356 oxide cells both constants were a median 2% above those of a method in VASP, whose static constant erred by about 25% against measured oxides. That one was 1.6 to 1.8 times too high for five of nine films with much La or Zr, and only 0.4 to 0.6 of the four highest measured constants, those of Nb₂O₅, SrTa₂O₆, LaLuO₃ and a bismuth borate.", "electronic_dielectric_constant": 2.53, "static_dielectric_constant": 7.24, "mean_born_charges_e": {"Al": 2.82, "B": 2.21, "O": -1.68, "P": 3.45, "Si": 3.09}}, "run_times": ["r²SCAN+rVV10 relaxation, perturbation theory with a field and Allen–Feldman sums in our DFT code (100 atoms): 367 s on 16 vCPUs (AMD EPYC)."]}